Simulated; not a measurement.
{"formula": "InSiP3", "space_group": "Pnma", "property": "band gap", "method": {"name": "HSE06, without phonons or spin–orbit coupling, but for the values that name the coupling", "program": "dft"}, "notes": ["HSE06's band edges were sought on its k-mesh, at points where the ground state's bands lie at or near their edges, and where its own levels pointed to a narrower gap. So a place that symmetry doesn't fix is usually taken from those bands, and is only rough.", "Coordinates of k are in the reciprocal axes of the conventional cell."], "structure": {"cell": {"a": 6.124, "b": 10.182, "c": 6.58}, "sites": [["In", "4a", 0, 0, 0], ["Si", "4c", 0.0005, 0.25, 0.4199], ["P", "4c", 0.1296, 0.25, 0.1011], ["P", "8d", 0.0968, 0.0665, 0.5927]], "relaxed_in": "r²SCAN", "starting_structure": "a calculated one from the Alexandria database"}, "values": {"band_gap_eV": 0.5, "gap_type": "indirect", "valence_top_at": "Γ", "conduction_bottom_at": "zone-boundary point k = (0.5, 0, 0.5)", "least_direct_gap_eV": 0.95, "least_direct_gap_at": "near k = (0.15, 0, 0.11)", "band_gap_with_spin_orbit_eV": 0.5}, "ground_state": {"method": "r²SCAN", "program": "dft", "energy_above_hull_meV_per_atom": 19, "band_gap_eV": 0.17, "magnetic_order": "none"}, "notes_on_the_results": {"notes": ["Spin–orbit coupling doesn't change the gap in r²SCAN on this structure, and so is taken not to change HSE06's."], "on_the_method": {"known_error": "In our tests on 27 semiconductors to which it gave under 1 eV, HSE06 missed the measured gap by 0.2 eV on average."}}, "run_times": {"this_property": ["HSE06 single point with band energies, 3 runs (20 atoms, 54 k-points): from 29 s (bands at 5 k-points) to 43 s (bands at 13 k-points) on 32 vCPUs (AMD EPYC), summing to 1.9 min.", "r²SCAN+SOC single point with band energies (20 atoms, 36 k-points, with a search for the band edges over many further k-points): 20 s on 16 vCPUs (AMD EPYC).", "Together these used 66 vCPU-minutes.", "Of these, the runs added for a study of the band edges with spin–orbit coupling (methods run: r²SCAN+SOC) used 5.3 vCPU-minutes.", "A calculation may also rest on runs that weren't added for it."]}}